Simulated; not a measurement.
{"material": "amorphous Ti₀.₆La₀.₄O₁.₃₁N₀.₃₃ on 4H-SiC", "family": "amorphous insulators on GaN and silicon carbide", "design": {"channel": "4H-SiC", "host": "Ti", "guest": "La", "share": 0.4, "nitrogen": 0.2}, "what": "one cell of amorphous Ti₀.₆La₀.₄O₁.₃₁N₀.₃₃", "formula": "La15Ti23N13O49", "method": "Quenched from the melt with the learned potential PET-MAD, which also gave the vibrations, and relaxed with its cell in r²SCAN (our DFT code). The gap with vibrations is from one snapshot, so its difference from the gap at rest is noisy. A gap is at Γ. It passes over one filled level for every 20 anions, and up to as many empty ones that are spread over fewer than ten atoms. The optical permittivity is from r²SCAN in VASP.", "check_against_measurements": {"summary": "Barriers for holes were compared with 18 photoemission values from three groups, mostly of simple oxides on GaN. A change of insulator within one group's values was 0.63 eV off, against 1.03 eV for predicting no change, but among the metal oxides alone it was hardly better than predicting no change. Barriers for electrons failed the same check (1.6 eV off, no better than no change), and oxynitrides, the interface's own dipole and the other properties are unchecked.", "properties": {"barrier for holes": {"bar": "missed, with an error in a change of 0.63 eV, where 0.5 was allowed and predicting no change gives 1.03", "least_change_taken_as_resolved": "0.65 eV"}}, "failed": {"barrier for electrons": "an error in a change of 1.63 eV, against a bar of 0.50 and 1.60 for predicting no change"}}, "known_limit": "Against 12 measured cases on GaN and SiC, ten of this method's conduction edges were within about 0.8 eV, as often high as low. MgO's was about 3 eV too low, and that of an oxide of Al and Ti 1.5 eV too high. So a change in the barrier for electrons between insulators was no better than predicting none.", "caveats": ["By our own rule, a cell is partly crystallised if its cations' strongest Bragg peak is over half a perfect crystal's. Glassy ones have 0.15 to 0.4 of it, and some lie between.", "The hybrid's gaps of these glasses can miss those of real films by about 2 eV either way. Silica's is 9.9 eV against a measured 8.9 (Afanas'ev and Stesmans, 2000), and MgO's barriers on GaN are 2.3 eV for holes and 0.1 for electrons, against a measured 1.2 and 2.8 (Supardan and colleagues, 2019)."], "quench_ps": 14.4, "partly_crystallised": false, "density_g_cm3": 4.874, "optical_permittivity_zz": 5.083, "gap_ev": {"r2scan": 3.09, "hse06": 3.73, "dielectric_dependent_pbe0": 4.041, "dielectric_dependent_pbe0_with_vibrations": 3.949}, "cations": {"La": {"anions_around": 7.067, "median_bond_angstrom": 2.527}, "Ti": {"anions_around": 5.348, "median_bond_angstrom": 1.941}}, "largest_force_left_ev_angstrom": 0.059, "structure_from_learned_potential": {"lattice_angstrom": [[11.224, 0.0, 0.0], [0.0, 11.224, 0.0], [0.0, 0.0, 11.224]], "sites_fractional": [["La", 0.4277, 0.0618, 0.3197], ["La", 0.0775, 0.9753, 0.4725], ["La", 0.3293, 0.5138, 0.9864], ["Ti", 0.8632, 0.3078, 0.3785], ["Ti", 0.5276, 0.9197, 0.7913], ["O", 0.7004, 0.4243, 0.7446], ["N", 0.2693, 0.6789, 0.8383], ["La", 0.6974, 0.7775, 0.2818], ["O", 0.4623, 0.9657, 0.4971], ["O", 0.301, 0.6979, 0.0938], ["O", 0.6334, 0.1184, 0.4413], ["N", 0.4627, 0.8341, 0.2354], ["O", 0.2924, 0.6791, 0.3245], ["La", 0.6598, 0.5695, 0.5769], ["O", 0.9671, 0.9619, 0.0269], ["O", 0.509, 0.4313, 0.4863], ["O", 0.4539, 0.5938, 0.647], ["O", 0.416, 0.4887, 0.1882], ["Ti", 0.7206, 0.3765, 0.9065], ["N", 0.8016, 0.1596, 0.725], ["Ti", 0.2822, 0.8059, 0.9582], ["O", 0.1334, 0.1949, 0.4878], ["La", 0.7715, 0.0313, 0.0176], ["N", 0.1928, 0.9675, 0.6386], ["Ti", 0.2556, 0.8198, 0.2262], ["O", 0.78, 0.9661, 0.3046], ["Ti", 0.8867, 0.7614, 0.5675], ["Ti", 0.1885, 0.2883, 0.8729], ["O", 0.0382, 0.2266, 0.2171], ["O", 0.4217, 0.2052, 0.5012], ["O", 0.2669, 0.1864, 0.2701], ["O", 0.2902, 0.9299, 0.101], ["O", 0.601, 0.7659, 0.7684], ["Ti", 0.1614, 0.0487, 0.7757], ["N", 0.8163, 0.8929, 0.8514], ["Ti", 0.4948, 0.9061, 0.0839], ["Ti", 0.7786, 0.0369, 0.4433], ["O", 0.5898, 0.6397, 0.1399], ["O", 0.2115, 0.7131, 0.5735], ["O", 0.3897, 0.8315, 0.6998], ["Ti", 0.1326, 0.2698, 0.3409], ["O", 0.9913, 0.0463, 0.7854], ["O", 0.2507, 0.924, 0.3547], ["O", 0.6378, 0.9845, 0.6596], ["O", 0.5052, 0.2827, 0.2848], ["La", 0.3652, 0.3903, 0.6268], ["La", 0.134, 0.071, 0.0828], ["Ti", 0.4434, 0.684, 0.7867], ["O", 0.0427, 0.5598, 0.1821], ["O", 0.9285, 0.3475, 0.6844], ["Ti", 0.799, 0.9903, 0.7136], ["O", 0.1253, 0.4416, 0.9192], ["N", 0.4421, 0.8436, 0.9291], ["La", 0.6329, 0.4345, 0.1693], ["N", 0.7382, 0.354, 0.4827], ["O", 0.0298, 0.7835, 0.7193], ["O", 0.0934, 0.8089, 0.2031], ["O", 0.8154, 0.3468, 0.2283], ["O", 0.863, 0.6226, 0.6568], ["Ti", 0.9835, 0.8614, 0.884], ["Ti", 0.9922, 0.7019, 0.1194], ["Ti", 0.9503, 0.2112, 0.8025], ["N", 0.0069, 0.3794, 0.4229], ["O", 0.8371, 0.7059, 0.1543], ["O", 0.2311, 0.4043, 0.3219], ["O", 0.5343, 0.6463, 0.373], ["La", 0.3957, 0.772, 0.4955], ["Ti", 0.4503, 0.6582, 0.234], ["Ti", 0.062, 0.3254, 0.5838], ["Ti", 0.2072, 0.8101, 0.7078], ["O", 0.9967, 0.7516, 0.4538], ["N", 0.9827, 0.7051, 0.9511], ["O", 0.0515, 0.2225, 0.9591], ["O", 0.5006, 0.0647, 0.1158], ["N", 0.8656, 0.9393, 0.5645], ["N", 0.1685, 0.9072, 0.8742], ["O", 0.3427, 0.3499, 0.8282], ["O", 0.254, 0.1325, 0.9075], ["O", 0.1571, 0.4539, 0.6016], ["Ti", 0.5109, 0.0851, 0.5961], ["La", 0.1161, 0.5847, 0.3975], ["La", 0.037, 0.5818, 0.7755], ["Ti", 0.3522, 0.3371, 0.2258], ["N", 0.1221, 0.2344, 0.7323], ["O", 0.6598, 0.8697, 0.0793], ["O", 0.4339, 0.0647, 0.7363], ["O", 0.7471, 0.7294, 0.4839], ["N", 0.5962, 0.3306, 0.9934], ["O", 0.7805, 0.4946, 0.0018], ["La", 0.7078, 0.7015, 0.953], ["La", 0.4595, 0.1813, 0.9311], ["O", 0.8946, 0.149, 0.4234], ["La", 0.9715, 0.3844, 0.0802], ["O", 0.5076, 0.587, 0.9001], ["Ti", 0.5681, 0.2888, 0.4516], ["Ti", 0.7454, 0.2965, 0.6484], ["O", 0.6011, 0.0239, 0.8963], ["O", 0.5859, 0.2478, 0.635], ["O", 0.8419, 0.2659, 0.9325], ["O", 0.3107, 0.3107, 0.0733]]}, "structure_after_r2scan": {"lattice_angstrom": [[11.221, 0.052, -0.179], [0.052, 11.303, -0.135], [-0.179, -0.135, 11.155]], "sites_fractional": [["La", 0.4261, 0.0609, 0.3219], ["La", 0.0772, 0.9671, 0.4639], ["La", 0.3331, 0.513, 0.983], ["Ti", 0.8656, 0.3057, 0.3732], ["Ti", 0.5302, 0.9217, 0.7925], ["O", 0.6993, 0.4313, 0.743], ["N", 0.268, 0.6812, 0.8334], ["La", 0.7002, 0.7757, 0.2877], ["O", 0.4677, 0.9688, 0.5014], ["O", 0.2985, 0.699, 0.0906], ["O", 0.6358, 0.1152, 0.4397], ["N", 0.465, 0.8312, 0.2387], ["O", 0.2941, 0.6785, 0.3225], ["La", 0.6536, 0.5787, 0.579], ["O", 0.9693, 0.9592, 0.0332], ["O", 0.5081, 0.4309, 0.4846], ["O", 0.4472, 0.595, 0.646], ["O", 0.4147, 0.4888, 0.1901], ["Ti", 0.7148, 0.3774, 0.9033], ["N", 0.809, 0.1634, 0.7037], ["Ti", 0.2819, 0.807, 0.9574], ["O", 0.1389, 0.1979, 0.4881], ["La", 0.7729, 0.0216, 0.0366], ["N", 0.1833, 0.9655, 0.6389], ["Ti", 0.2553, 0.8169, 0.2264], ["O", 0.781, 0.9673, 0.2951], ["Ti", 0.8871, 0.7601, 0.5721], ["Ti", 0.1879, 0.2875, 0.8717], ["O", 0.0366, 0.2254, 0.2157], ["O", 0.4254, 0.2061, 0.5004], ["O", 0.2662, 0.1866, 0.2648], ["O", 0.2893, 0.9285, 0.1053], ["O", 0.5978, 0.7639, 0.7658], ["Ti", 0.1528, 0.0454, 0.7775], ["N", 0.816, 0.8916, 0.8501], ["Ti", 0.4947, 0.9023, 0.0884], ["Ti", 0.7825, 0.0396, 0.4375], ["O", 0.5921, 0.6344, 0.148], ["O", 0.2067, 0.7185, 0.5642], ["O", 0.3846, 0.8336, 0.6996], ["Ti", 0.1344, 0.2697, 0.3417], ["O", 0.9825, 0.0444, 0.7919], ["O", 0.256, 0.9221, 0.3591], ["O", 0.6429, 0.9847, 0.6682], ["O", 0.5041, 0.2815, 0.2823], ["La", 0.3695, 0.389, 0.6264], ["La", 0.1382, 0.0774, 0.0813], ["Ti", 0.4423, 0.6865, 0.7861], ["O", 0.0425, 0.5611, 0.182], ["O", 0.9293, 0.3549, 0.6845], ["Ti", 0.8079, 0.9933, 0.7127], ["O", 0.1275, 0.4423, 0.9175], ["N", 0.4403, 0.8469, 0.9281], ["La", 0.6317, 0.4308, 0.1691], ["N", 0.7388, 0.3542, 0.4758], ["O", 0.0261, 0.7811, 0.7177], ["O", 0.0925, 0.8093, 0.2131], ["O", 0.8167, 0.3453, 0.2224], ["O", 0.8603, 0.6218, 0.657], ["Ti", 0.9807, 0.8612, 0.8863], ["Ti", 0.9925, 0.7031, 0.1216], ["Ti", 0.9465, 0.2121, 0.7979], ["N", 0.0073, 0.3805, 0.4228], ["O", 0.8384, 0.7089, 0.1547], ["O", 0.2337, 0.4032, 0.3282], ["O", 0.5371, 0.6476, 0.3813], ["La", 0.3949, 0.7796, 0.4949], ["Ti", 0.4538, 0.656, 0.2394], ["Ti", 0.063, 0.3251, 0.5845], ["Ti", 0.2051, 0.808, 0.705], ["O", 0.9856, 0.7421, 0.4512], ["N", 0.9802, 0.7062, 0.9522], ["O", 0.0523, 0.2271, 0.9589], ["O", 0.5042, 0.0597, 0.1219], ["N", 0.8664, 0.9405, 0.5604], ["N", 0.1659, 0.9068, 0.8746], ["O", 0.3404, 0.3453, 0.8258], ["O", 0.2527, 0.1313, 0.9062], ["O", 0.1594, 0.4511, 0.6083], ["Ti", 0.521, 0.0891, 0.5998], ["La", 0.1189, 0.5844, 0.398], ["La", 0.0363, 0.5806, 0.775], ["Ti", 0.3505, 0.3382, 0.2259], ["N", 0.1134, 0.2279, 0.7318], ["O", 0.658, 0.8609, 0.0816], ["O", 0.4423, 0.0674, 0.7376], ["O", 0.7401, 0.7371, 0.4926], ["N", 0.5912, 0.331, 0.9887], ["O", 0.7776, 0.4924, 0.0033], ["La", 0.7107, 0.6974, 0.9547], ["La", 0.4586, 0.176, 0.9371], ["O", 0.8987, 0.1485, 0.416], ["La", 0.9702, 0.3856, 0.0781], ["O", 0.508, 0.5904, 0.8999], ["Ti", 0.5682, 0.2894, 0.45], ["Ti", 0.7527, 0.3073, 0.6415], ["O", 0.6041, 0.0212, 0.9048], ["O", 0.5933, 0.2515, 0.6319], ["O", 0.8387, 0.2686, 0.9245], ["O", 0.3068, 0.3121, 0.071]]}, "run_times": ["r²SCAN and HSE06 on the channel's crystal in our DFT code (8 atoms): 8 s on 16 vCPUs (Intel Xeon).", "melt, quench and vibrations of the glass with PET-MAD, 6 runs (100 atoms): 874 to 1,607 s each on 4 vCPUs (Intel Xeon).", "r²SCAN relaxation of the glass in our DFT code, 6 runs (100 atoms): 153 to 764 s each on 16 vCPUs (AMD EPYC, Intel Xeon).", "levels of the glass in our DFT code, once with HSE06 and twice with dielectric-dependent PBE0, 6 runs (100 atoms): 286 to 585 s each on 16 vCPUs (AMD EPYC, Intel Xeon).", "melt and quench of the insulator on the channel with PET-MAD, 10 runs (271 atoms): 593 to 1,262 s each on 16 vCPUs (AMD EPYC, Intel Xeon).", "r²SCAN relaxation of the stack in our DFT code, 10 runs (367 atoms): 201 to 1,029 s each on 16 vCPUs (AMD EPYC, Intel Xeon)."]}